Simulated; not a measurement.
{"formula": "Li3Sc2VO6", "space_group": "P-1", "property": "magnetic ground state among collinear orders", "method": {"name": "r²SCAN+U (U = 1 eV on V)", "program": "dft", "known_error": "On oxides and halides with a U in our tests, it told rightly whether a magnet has a net moment or is an antiferromagnet in 158 of 184, missed measured ordered moments by 0.3 μB on average, and gave an order to 10 of 11 that really have none. Its competing phases and elements may have used any of our builds. Put on one zero, their energies agreed within 0.13 meV per atom in nine of ten, but about one magnetic run in fifty ended in another state."}, "notes": ["The moments are spins alone, and a site's is that within a sphere whose radius is about 0.4 of its atom's shortest bond.", "In our tests on oxides, the gap in r²SCAN with a U missed measured ones by 0.5 eV on average, and was about as often too wide as too narrow.", "With a U, an order of the d orbitals can distort a crystal far more than it really does."], "caution": "Some of these results are doubtful; see the notes after them.", "values": {"magnetic_order": "antiferromagnetic", "kind_of_order_is_decided_in_this_method": true, "net_moment_μB_per_formula_unit": 0.0, "site_moments_μB": {"V": [1.51, -1.51]}, "list_of_orders": [{"order": "spins opposed in none of the V–V pairs at 3.04 Å, none at 5.98 Å, none at 6.71 Å and all at 6.75 Å", "energy_meV_per_magnetic_atom": -0.3}, {"order": "spins opposed in none of the V–V pairs at 3.04 Å, all at 5.98 Å, all at 6.71 Å and none at 6.75 Å", "energy_meV_per_magnetic_atom": -0.2}, {"order": "spins opposed in none of the V–V pairs at 3.04 Å, all at 5.98 Å, all at 6.71 Å and all at 6.75 Å", "energy_meV_per_magnetic_atom": -0.2}, {"order": "parallel spins", "energy_meV_per_magnetic_atom": 0}, {"order": "the ground state's order (spins opposed in all of the V–V pairs at 3.04 Å, all at 5.98 Å, none at 6.71 Å and half at 6.75 Å)", "energy_meV_per_magnetic_atom": 8.4}]}, "structure": {"cell": {"a": 3.05, "b": 5.98, "c": 6.746, "alpha": 101.7, "beta": 102.84, "gamma": 90.36}, "sites": [["Li", "1a", 0, 0, 0], ["Li", "2i", 0.3435, 0.6743, 0.6866], ["Sc", "2i", 0.3335, 0.1729, 0.6696], ["V", "1c", 0, 0.5, 0], ["O", "2i", 0.1569, 0.5829, 0.3123], ["O", "2i", 0.1728, 0.0715, 0.3409], ["O", "2i", 0.4838, 0.7345, 0.0055]], "relaxed_in": "r²SCAN+U (U = 1 eV on V)", "starting_structure": "a calculated one from the Alexandria database"}, "ground_state": {"method": "r²SCAN+U", "program": "dft", "energy_above_hull_meV_per_atom": 39}, "notes_on_the_results": {"notes": ["By their coarse meshes of k-points, the list's energies can be several meV off.", "The crystal's relaxation began in space group C2/m with 12 atoms in the primitive cell, and didn't keep that symmetry.", "Spins are opposed in all of the V–V pairs at 3.05 Å. The spins form alternating (1 1 −1) layers, 2.7 Å apart.", "This is the lowest state found from nine collinear starts. The list's distances and energies, per V, are from rougher runs with fewer k-points, on the structure relaxed from parallel spins. With the two compared states relaxed and with the full k-points, this state lies 18.8 meV per V below parallel spins. The order that is lowest in the list ends 18.6 meV per V above this one. The list leaves out further states, from +3.6 up.", "This order ends lower than in the list, after a relaxation that shifts atoms by up to 0.06 Å.", "The electrons with a U may settle in several states, and this is the lowest that a search found in this cell. The orbitals with a U have less symmetry than the starting structure, and the atoms were free to follow."]}}